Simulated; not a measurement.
{"formula": "CaPd2Zn3", "space_group": "Cmcm", "property": "optical response and colour of a metal", "method": {"name": "r²SCAN", "program": "dft", "known_error": "In our tests on 21 metals, its reflectance near 633 nm missed the measured one by 4 percentage points in the median, but by 19 to 28 in copper, TiN and AuAl₂, and in an earlier test by 38 in VN."}, "notes": ["The spectrum is that of independent particles, without local fields or spin–orbit coupling. The free electrons' damping isn't calculated, but taken as 0.1 eV. The transitions between bands are smeared by 0.1 eV, and their lifetimes, which would smooth peaks and dips, are left out.", "A reflectance is a flat surface's at normal incidence, and the colour is that of its mirror reflection in daylight. They and ε are means over polarisations. The film is free-standing and has that mean ε, and the sunlight is AM1.5G. The sphere is far smaller than the wavelength, and a value for a range is a mean over photon energy.", "The lowest plasmon is taken as the first energy at which ε₁ rises through zero with an ε₂ under 2, or under 5 if that zero is sharp. The strongest peak of energy loss can lie far higher. Over 8 eV ε₁ often grazes zero, so the plasmon can be many eV wide, and another zero could have counted. Its energy hasn't been tested against measurement."], "values": {"unscreened_plasma_energy_of_free_electrons_eV": 4.24, "least_unscreened_plasma_energy_over_polarisations_eV": 2.9, "polarisation_of_plasmon_and_onset": "along b", "lowest_plasmon_eV": 8.87, "interband_onset_eV": null, "reflectance_percent": {"450 nm": 56, "550 nm": 61, "633 nm": 64, "650 nm": 65}, "permittivity_at_633_nm": {"ε1": -7.4, "ε2": 12}, "interband_ε2": {"0.5 eV": 108, "0.75 eV": 51, "1 eV": 31, "1.25 eV": 22, "1.5 eV": 15, "2 eV": 11, "3 eV": 7.3, "5 eV": 5.2}, "plasmonic_quality_−ε1/ε2_at_633_nm": 0.64, "colour_CIELAB": {"L*": 82, "a*": 1, "b*": 5, "C*": 5}, "sunlight_absorbed_by_an_opaque_piece_percent": 32, "daylight_through_a_10_nm_film_percent": 36, "width_of_hyperbolic_range_eV": 0.0, "absorption_of_a_small_sphere_in_water_um2_per_um3": {"400 to 700 nm": 26, "700 to 1350 nm": 4.6}, "mean_interband_ε2_from_800_to_2500_nm": 39}, "structure": {"cell": {"a": 9.485, "b": 8.199, "c": 5.565}, "sites": [["Ca", "4c", 0, 0.1564, 0.25], ["Pd", "8e", 0.2762, 0, 0], ["Zn", "4c", 0, 0.5422, 0.25], ["Zn", "8g", 0.182, 0.7685, 0.25]], "relaxed_in": "r²SCAN", "starting_structure": "a calculated one from the Alexandria database"}, "ground_state": {"method": "r²SCAN", "program": "dft", "energy_above_hull_meV_per_atom": 68, "magnetic_order": "none"}, "notes_on_the_results": {"notes": ["The free electrons' plasma energy is 4.24 eV (4.1 along a, 5.3 along b and 2.9 along c). The plasmon is given for light polarised along b, where the crystal conducts best. That polarisation's ε₁ first rises through zero at 7.18 eV, but with an ε₂ of 2.5 that is too damped to count as a plasmon. With such a loss a zero counts only if its width is under a fifth of its energy, and this one's width is 5.37 eV. The lowest zero that is sharp, or has little loss, is the plasmon at 8.87 eV.", "For light polarised along b, the ε₂ of the transitions between bands is already over 1 at 0.3 eV, the lowest energy that is looked at, so no onset is given. A clear window, in which it stays under 1 just above the plasmon, is looked for only where the plasmon lies under 5 eV.", "At 633 nm, by axis, ε is −8.5 + 10i along a, −14 + 8.5i along b and 0.58 + 16i along c. Depending on the polarisation, it reflects 64% along a, 78% along b and 49% along c, a contrast of 29 points.", "The absorption of a small sphere of it in water has no strong, clear peak between 0.5 and 5 eV, but rises to 87 μm² per μm³ by 5 eV. The sphere's plasmon needs ε₁ near −3.5 and a small ε₂.", "From 1.71 eV to 2.30 eV, ε₁ is negative for one polarisation and positive for another, and that is the widest of several such stretches. But to count as hyperbolic it has to be larger in size than ε₂ in both, and no such range is 0.05 eV wide. Within that stretch it comes nearest at 1.80 eV, where ε is −11 + 11i along a, −18 + 8.9i along b and 0.93 + 16i along c.", "The remaining notes are on the crystal's structure and ground state.", "The crystal lies 68 meV per atom above another structure of this formula, one built by analogy with a form of CaNi₂Zn₃, in space group P6/mmm."]}, "run_times": {"this_property": ["r²SCAN single point with independent-particle optics (12 atoms, 288 k-points, 144-point k-mesh for the optics, 178 bands, k·p interpolation between the k-points): 4.0 min on 4 vCPUs (Intel Xeon)."]}}